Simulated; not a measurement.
{"material": "amorphous SiO₂/largely crystalline HfO₂ with an oxide layer of 75% Mg and 25% V", "family": "dipole layers between amorphous silica and largely crystalline hafnia", "design": {"dopant": "V", "codopant": "Mg", "share": 75}, "added_cations_1e14_per_cm2": {"Mg": 5.44, "V": 1.81}, "method": "Learned potentials made this structure. NEP89 quenched the two films, and PET-MAD relaxed them, and then, with every mass set to 25 u, melted the middle of the stack at 5000 K, held it at 3200 K for 4.5 ps, cooled it to 1400 K in 9 ps and then to 100 K, and relaxed it. r²SCAN at 500 eV (PAW, Γ point, dipole correction) then relaxed it for up to 12 steps, towards 0.12 eV/Å. Atoms tagged 0 stayed where the potentials put them, and those tagged 2 moved as one body. The undoped stacks' and crystalline oxides' values were calculated beforehand in the DFT code, with the same PAW files. A threshold shift is the vacuum step of a blank, which is the same stack with a layer of HfO₂, less this stack's.", "check_against_measurements": "This method missed its check: for six elements, differences between mean shifts were 0.32 V off, where 0.25 was allowed and predicting no change gives 0.44. That supports a large change's direction, and not its size. The other quantities are unchecked. No measured shift was compared for V.", "limits": "There is no silicon channel, gate metal or fixed charge, and the layer was put at the interface by hand. The potentials have no explicit long-range electrostatics. PET-MAD's energies favour large dipoles more than r²SCAN's do, so it probably exaggerates differences between layers. The slab's free faces can set its gap. The melt's height is fixed by an assumed volume for each oxide, which the added thickness mostly repeats.", "note": "This is one small glass. Its step scatters from glass to glass by 0.6 to 1.2 V, depending on the layer, so only the mean of many is a prediction. A state's shares are as the DFT code divides it among the atoms, and another division would give other shares.", "zero_of_the_shifts": "The blank only adds HfO₂ to HfO₂, which should shift nothing, yet its vacuum step lies 0.26 ± 0.05 V from that of the stack with no layer, for an unknown cause. So the zero of these shifts is unsure by about that much, and those from the blank were mostly more negative than the measured ones.", "threshold_shift_of_all_cells_V": {"mean": -0.298, "standard_error": 0.081, "cells": 127, "mean_from_the_stack_with_no_layer": -0.029}, "r2SCAN": {"vacuum_step_hafnia_less_silica_eV": -0.153, "slab_gap_eV": 2.796, "highest_filled_state_shares": {"O": 0.95, "Si": 0.0, "Hf": 0.05, "Mg": 0.0, "V": 0.0}, "lowest_empty_state_shares": {"O": 0.28, "Si": 0.0, "Hf": 0.03, "Mg": 0.01, "V": 0.68}, "threshold_shift_V": -1.676, "largest_force_left_eV_per_angstrom": 0.109, "dopants": {"Mg": {"effective_coordination_number": 4.33, "oxygen_bond_angstrom": 2.035, "share_of_its_oxygens_on_Si": 0.21, "share_of_its_oxygens_on_Hf": 0.88}, "V": {"effective_coordination_number": 3.88, "oxygen_bond_angstrom": 1.704, "share_of_its_oxygens_on_Si": 0.12, "share_of_its_oxygens_on_Hf": 0.62}}, "Si_O_Si_bridges": 42, "oxygens_on_one_Si": 12, "O_O_bonds": 0}, "structure_from_the_learned_potentials": {"cell_angstrom": [10.5, 10.5, 28.0], "elements": "O O Si O O Si O O O O Si Si O Si O O Si Si Si O Si O O O Si Si O O O O Si Si O O O O Si O O O O O Si O Si Si O Si O O O O Si O O O O O O O O Si O Si Si Si O O Si O O O O O Hf O O O O O O Hf Hf Hf Hf O Hf Hf O O O O O O O Hf O Hf O O O O O O Hf O Hf Hf O O Hf O Hf O O O O O Hf Hf Hf O O Hf O O O Hf O O O Hf Hf O O Hf O O O O Hf Hf O O O O Mg Mg O Mg O Mg Mg O Mg O O O V V O O O", "tags": "1001110011011110011100101001010001101000000101000011000101100111111101012112212121111221111122222121122112221122212211111111222211122122121122221111111111111111111", "positions_angstrom": [[9.241, 4.44, 17.054], [4.109, 6.675, 7.136], [1.584, 4.051, 7.659], [8.033, 9.074, 9.731], [6.948, 5.526, 10.816], [1.606, 4.123, 10.797], [2.352, 7.379, 5.382], [8.678, 5.124, 7.276], [4.767, 10.317, 10.042], [8.61, 3.822, 9.348], [1.629, 8.667, 6.103], [8.442, 5.209, 10.228], [9.4, 7.481, 11.797], [1.577, 8.773, 9.302], [4.739, 1.649, 11.928], [1.655, 8.47, 7.729], [7.398, 9.168, 8.192], [4.867, 9.463, 14.245], [8.219, 0.483, 12.489], [1.536, 5.682, 11.283], [3.836, 0.393, 5.961], [2.869, 3.189, 7.191], [3.391, 9.348, 14.98], [0.127, 3.354, 7.495], [2.811, 6.735, 11.344], [7.943, 5.652, 5.912], [7.91, 9.407, 5.092], [0.073, 8.84, 9.878], [6.96, 10.434, 7.272], [2.534, 7.836, 10.166], [5.672, 6.67, 7.555], [6.789, 10.482, 5.651], [5.194, 10.15, 5.411], [3.352, 1.984, 9.729], [1.576, 9.276, 18.738], [5.534, 3.272, 6.317], [9.202, 7.988, 10.285], [0.074, 8.82, 5.615], [6.182, 8.06, 8.251], [6.534, 6.389, 6.224], [7.602, 4.289, 5.04], [2.514, 9.981, 5.709], [3.943, 3.288, 5.961], [2.113, 10.342, 9.505], [9.007, 8.393, 5.818], [5.244, 0.14, 11.597], [3.984, 0.674, 7.566], [2.973, 6.073, 6.13], [8.116, 2.613, 6.942], [3.692, 1.853, 5.207], [8.158, 1.654, 13.659], [1.874, 4.329, 9.216], [9.042, 3.619, 7.79], [3.614, 4.779, 5.307], [7.008, 1.477, 5.006], [4.27, 6.09, 10.811], [8.846, 6.849, 5.265], [9.276, 4.82, 11.558], [6.282, 5.655, 15.953], [8.65, 8.45, 7.416], [5.913, 5.393, 8.524], [3.602, 0.522, 9.133], [8.942, 9.708, 13.124], [9.412, 8.91, 14.484], [4.094, 2.745, 10.953], [5.508, 5.253, 10.13], [8.998, 6.553, 9.496], [5.23, 3.68, 10.337], [7.038, 2.917, 5.776], [9.135, 1.256, 11.386], [1.665, 5.462, 6.881], [2.913, 3.577, 11.644], [0.522, 5.99, 22.987], [6.857, 2.715, 18.88], [2.924, 4.019, 18.88], [8.162, 7.731, 20.978], [5.442, 0.736, 21.173], [0.581, 1.53, 13.09], [8.207, 2.479, 22.933], [0.622, 6.141, 14.91], [0.517, 2.49, 22.992], [7.482, 0.863, 15.695], [3.046, 7.898, 18.687], [9.753, 6.049, 13.29], [0.183, 5.967, 16.902], [0.515, 9.493, 22.994], [6.915, 4.231, 22.56], [8.437, 7.475, 18.875], [4.064, 9.495, 19.315], [9.003, 1.413, 17.123], [6.829, 0.092, 11.78], [6.614, 0.464, 17.522], [8.162, 4.228, 20.975], [8.207, 9.476, 22.939], [5.442, 4.236, 21.17], [1.664, 7.741, 22.564], [0.192, 0.738, 21.176], [2.623, 0.589, 18.819], [2.912, 7.747, 20.978], [1.624, 2.393, 19.017], [9.003, 9.581, 19.131], [8.162, 0.728, 20.98], [5.442, 7.739, 21.172], [9.453, 2.535, 19.323], [5.367, 2.265, 17.598], [0.19, 7.74, 21.178], [4.326, 2.486, 21.459], [6.913, 7.731, 22.563], [6.649, 2.69, 16.018], [4.399, 4.066, 17.511], [1.662, 0.741, 22.568], [8.212, 5.975, 22.933], [9.578, 2.485, 21.462], [9.644, 6.007, 19.36], [5.766, 2.484, 22.987], [2.958, 9.492, 22.938], [3.786, 5.977, 19.299], [3.819, 0.964, 17.241], [0.151, 2.6, 17.591], [2.118, 7.597, 14.798], [9.513, 3.037, 12.59], [0.551, 8.873, 14.602], [4.569, 9.621, 12.638], [8.035, 1.037, 18.864], [2.913, 4.239, 20.974], [2.963, 5.991, 22.928], [2.96, 2.494, 22.936], [9.58, 5.985, 21.461], [1.932, 7.264, 16.944], [9.656, 7.646, 17.291], [1.336, 4.497, 17.698], [9.576, 9.488, 21.465], [6.911, 0.731, 22.565], [7.089, 6.084, 18.668], [5.769, 5.984, 22.984], [4.33, 5.988, 21.456], [0.388, 2.758, 15.514], [0.192, 4.236, 21.176], [5.852, 0.109, 14.767], [4.122, 2.36, 19.384], [1.667, 4.238, 22.562], [4.325, 9.488, 21.463], [5.765, 9.484, 22.991], [2.913, 0.745, 20.981], [2.84, 2.119, 14.575], [8.848, 9.779, 15.723], [0.552, 1.012, 11.044], [2.635, 0.546, 15.776], [5.67, 8.059, 14.499], [7.743, 4.296, 15.672], [8.675, 4.468, 13.94], [5.364, 5.689, 18.039], [8.212, 4.33, 18.964], [8.833, 7.393, 14.406], [10.397, 9.59, 17.48], [0.682, 4.104, 13.257], [0.48, 2.968, 10.897], [3.721, 6.22, 15.051], [5.14, 6.847, 15.652], [1.338, 2.688, 14.145], [4.699, 7.453, 17.226], [1.143, 0.731, 17.16], [2.675, 7.338, 12.826]]}, "structure_after_r2SCAN": {"cell_angstrom": [10.5, 10.5, 28.0], "elements": "O O Si O O Si O O O O Si Si O Si O O Si Si Si O Si O O O Si Si O O O O Si Si O O O O Si O O O O O Si O Si Si O Si O O O O Si O O O O O O O O Si O Si Si Si O O Si O O O O O Hf O O O O O O Hf Hf Hf Hf O Hf Hf O O O O O O O Hf O Hf O O O O O O Hf O Hf Hf O O Hf O Hf O O O O O Hf Hf Hf O O Hf O O O Hf O O O Hf Hf O O Hf O O O O Hf Hf O O O O Mg Mg O Mg O Mg Mg O Mg O O O V V O O O", "tags": "1001110011011110011100101001010001101000000101000011000101100111111101012112212121111221111122222121122112221122212211111111222211122122121122221111111111111111111", "positions_angstrom": [[9.529, 4.581, 16.902], [4.109, 6.675, 7.136], [1.584, 4.051, 7.659], [8.062, 9.096, 9.708], [7.062, 5.697, 10.754], [1.692, 4.231, 10.78], [2.352, 7.379, 5.382], [8.678, 5.124, 7.276], [4.867, 10.392, 9.995], [8.617, 3.869, 9.338], [1.629, 8.667, 6.103], [8.541, 5.3, 10.174], [9.572, 7.544, 11.703], [1.629, 8.878, 9.279], [4.818, 1.702, 11.906], [1.655, 8.47, 7.729], [7.398, 9.168, 8.192], [5.098, 9.581, 14.15], [8.395, 0.569, 12.346], [1.65, 5.816, 11.186], [3.836, 0.393, 5.961], [2.869, 3.189, 7.191], [3.633, 9.469, 14.896], [0.127, 3.354, 7.495], [2.924, 6.859, 11.275], [7.943, 5.652, 5.912], [7.91, 9.407, 5.092], [0.117, 8.966, 9.808], [6.96, 10.434, 7.272], [2.631, 7.98, 10.123], [5.672, 6.67, 7.555], [6.789, 10.482, 5.651], [5.194, 10.15, 5.411], [3.504, 2.091, 9.693], [1.922, 9.46, 18.535], [5.534, 3.272, 6.317], [9.29, 8.053, 10.218], [0.074, 8.82, 5.615], [6.182, 8.06, 8.251], [6.534, 6.389, 6.224], [7.602, 4.289, 5.04], [2.514, 9.981, 5.709], [3.943, 3.288, 5.961], [2.166, 10.457, 9.489], [9.007, 8.393, 5.818], [5.386, 0.229, 11.534], [3.984, 0.674, 7.566], [2.973, 6.073, 6.13], [8.116, 2.613, 6.942], [3.692, 1.853, 5.207], [8.361, 1.737, 13.519], [1.951, 4.387, 9.183], [9.042, 3.619, 7.79], [3.614, 4.779, 5.307], [7.008, 1.477, 5.006], [4.369, 6.207, 10.759], [8.846, 6.849, 5.265], [9.402, 4.908, 11.471], [6.553, 5.796, 15.813], [8.65, 8.45, 7.416], [5.913, 5.393, 8.524], [3.679, 0.603, 9.14], [9.129, 9.786, 12.946], [9.625, 9.014, 14.326], [4.207, 2.833, 10.958], [5.61, 5.343, 10.147], [9.12, 6.618, 9.413], [5.382, 3.781, 10.453], [7.038, 2.917, 5.776], [9.3, 1.343, 11.249], [1.665, 5.462, 6.881], [3.006, 3.666, 11.609], [0.892, 6.175, 22.783], [7.194, 2.907, 18.682], [3.248, 4.197, 18.685], [8.532, 7.916, 20.775], [5.811, 0.921, 20.97], [0.809, 1.648, 12.951], [8.576, 2.664, 22.729], [0.855, 6.256, 14.815], [0.886, 2.675, 22.788], [7.726, 0.996, 15.544], [3.395, 8.081, 18.526], [9.982, 6.136, 13.194], [0.443, 6.116, 16.838], [0.884, 9.677, 22.79], [7.284, 4.415, 22.356], [8.764, 7.673, 18.68], [4.426, 9.673, 19.106], [9.299, 1.578, 16.913], [6.976, 0.241, 11.657], [6.902, 0.625, 17.379], [8.532, 4.413, 20.771], [8.576, 9.661, 22.735], [5.811, 4.42, 20.966], [2.034, 7.926, 22.361], [0.561, 0.923, 20.972], [2.954, 0.763, 18.636], [3.282, 7.932, 20.774], [1.961, 2.556, 18.829], [9.344, 9.77, 18.928], [8.532, 0.912, 20.776], [5.811, 7.924, 20.968], [9.794, 2.699, 19.126], [5.671, 2.443, 17.432], [0.559, 7.925, 20.974], [4.696, 2.671, 21.256], [7.282, 7.916, 22.359], [6.923, 2.835, 15.834], [4.717, 4.244, 17.314], [2.032, 0.925, 22.364], [8.581, 6.16, 22.73], [9.947, 2.67, 21.258], [10.03, 6.215, 19.11], [6.135, 2.669, 22.783], [3.327, 9.677, 22.734], [4.136, 6.151, 19.107], [4.121, 1.152, 17.046], [0.471, 2.758, 17.415], [2.328, 7.715, 14.73], [9.685, 3.125, 12.496], [0.763, 8.996, 14.45], [4.753, 9.677, 12.552], [8.357, 1.218, 18.673], [3.283, 4.423, 20.77], [3.332, 6.176, 22.725], [3.33, 2.678, 22.732], [9.949, 6.169, 21.257], [2.204, 7.396, 16.823], [9.933, 7.844, 17.076], [1.648, 4.63, 17.511], [9.945, 9.672, 21.261], [7.281, 0.916, 22.361], [7.428, 6.265, 18.496], [6.139, 6.169, 22.78], [4.699, 6.172, 21.252], [0.674, 2.914, 15.31], [0.561, 4.42, 20.972], [6.062, 0.266, 14.617], [4.459, 2.547, 19.188], [2.037, 4.423, 22.359], [4.695, 9.673, 21.259], [6.134, 9.668, 22.787], [3.282, 0.93, 20.777], [3.116, 2.272, 14.366], [9.051, 9.914, 15.532], [0.718, 1.114, 10.949], [2.931, 0.724, 15.606], [5.948, 8.202, 14.362], [8.009, 4.439, 15.563], [8.917, 4.548, 13.842], [5.702, 5.861, 17.857], [8.534, 4.499, 18.779], [9.062, 7.493, 14.282], [10.708, 9.764, 17.296], [0.891, 4.242, 13.054], [0.576, 3.063, 10.795], [3.969, 6.361, 14.892], [5.404, 6.974, 15.478], [1.612, 2.836, 13.945], [4.99, 7.62, 17.037], [1.441, 0.904, 16.97], [2.813, 7.459, 12.746]]}, "run_times": ["melt and quench of 2 cells with the learned potential PET-MAD, 64 runs (163 atoms): 3,228 to 6,364 s each on 4 vCPUs (AMD EPYC, Intel Xeon).", "r²SCAN relaxation, 128 runs (163 atoms): 107 to 753 s each on 16 vCPUs (AMD EPYC, Intel Xeon).", "HSE06 single point, 4 runs (163 atoms): 547 to 902 s each on 16 vCPUs (AMD EPYC, Intel Xeon)."]}